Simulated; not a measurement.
{"property": "hyperfine couplings of a paramagnetic defect, as ESR and ENDOR would see them", "host": "bixbyite Y₂O₃", "formula": "Y2O3", "defect": "Ge on a site of Y next to Ge on a site of Y", "symbol": "Ge_Y–Ge_Y", "charge": 1, "spin_S": "1/2", "lies_on": "site 1 of Y's 2 kinds (6 O at a mean 2.28 Å in the crystal) and site 2 of Y's 2 kinds (6 O at a mean 2.28 Å in the crystal)", "method": "Every coupling is calculated by DFT, and not measured, in the plane-wave PAW program VASP 6.6.1 (a patched build), with the tensors as in Szász, Hornos, Marsman and Gali (Phys. Rev. B 88, 075202). Each is under its method's name: the screened hybrid HSE06; DD-PBE0, an unscreened hybrid with a share of 1/ε∞ = 0.267 of exact exchange (with ε∞ from r²SCAN in our DFT code); the meta-GGA r²SCAN; or the GGA PBEsol. With less exact exchange a trapped carrier tends to spread further. The cell has 160 sites, on r²SCAN's lattice from our DFT code, with the Γ point alone, a cutoff of 400 eV and the PAW files Ge_d_GW, O and Y_sv. The starting structure and the spin came from an earlier search over sites, shapes and spins, in r²SCAN and HSE06 in our DFT code. HSE06 relaxed it at that spin, aiming at forces under 0.05 eV/Å. Each method was then made self-consistent at that one structure and spin, from HSE06's orbitals. The contact term includes VASP's perturbative term for the core's polarisation at O, which VASP finds with a GGA's potential in every method. It leaves out the frozen core's polarisation at Ge and Y. The calculation is scalar-relativistic, with no spin–orbit coupling, and so has no g shift and no orbital term. It has no vibrations either. Nuclear spins, moments and abundances are from EasySpin's table, after Stone (IAEA INDC(NDS)-0658 and 0650).", "lab_check": "For nuclei other than transition-metal guests' own, the method passed its check against 73 measured couplings of 45 centres: HSE06's median error in a coupling's size was 7%, with 65 within 30%. DD-PBE0's was 7%, r²SCAN's 10% and PBEsol's 19%. HSE06's median error in 16 measured quadrupole couplings' sizes was 8%, and 58 of 71 centres had the point group of their source's model. Signs weren't checked, and many of the measured values were read from abstracts or from others' tables. Another 8 measured centres have no finished calculation.", "known_error": "In tests in HSE06 on a few centres, the largest coupling of the atom with the most spin changed by up to 7% in a cell twice as large (5 centres, in SiC, AlN, Si₃N₄ and HfO₂), by up to 3% with a higher cutoff and finer grids (9 centres), and by under 1% when relaxed further (10). In the first two of those tests, weaker couplings changed by up to 11% and 6%. All of those were at the Γ point. For five more centres in smaller cells of InGaZnO₄, In₂O₃ and ZnO, three of them at a mean-value point, the higher cutoff and finer grids changed none by over 4%. In narrower gaps the spin reaches further, and the errors are larger: for Se⁺ in Si, in PBEsol, 512 sites on a mesh changed the nearest Si's coupling by about 20%, and a weaker one by over a factor of two. Each PAW file was tested on a few small radicals or free ions, against all-electron X2C in PySCF in the same functional, with the coupling's operator by our own code. Each isotope below has VASP's error in a for the worst test with s-like spin, and for the worst with pure p or d spin, whose a comes from polarisation alone, where there was such a test. Those errors are percentages of the all-electron HSE06 value, and a positive one lies on the side away from zero. With p or d spin, much of r²SCAN's and PBEsol's difference from HSE06 in a is this error in the core's treatment, so b and the atoms' spins compare the functionals more fairly. The field gradients weren't tested in that way. Quadrupole couplings of B, Zn, Ga, Ge and In may be somewhat off. Searching 61 defects again, with three times the random moves, found a lower state at 7 of their 183 stable charges (4%).", "definitions": "Couplings are for H = S·A·I, with the state's whole spin S, and include the sign of the isotope's magnetic moment. The isotropic part a is the contact term. The axial part b is half of the dipolar principal value of largest size, so an axial tensor has a + 2b along its axis and a − b across it. At g = 2, 28.0 MHz splits a line by 1 mT. Vzz is the electric field gradient's principal value of largest size, and η is |Vxx − Vyy|/|Vzz|. In the methods other than HSE06, b and Vzz are from the principal values whose axes lie nearest to HSE06's. An atom's spin is the net spin, in electrons, of all the space that is nearer to it than to any other atom, so a vacancy's is shared among its neighbours. The parts by angular momentum are those within its PAW sphere, which misses much of a diffuse orbital and can take in some of a neighbour's. Places are in Å from the defect's middle. They and the axes are in the Cartesian frame of the primitive cell below. A small v is a vacancy.", "notes": ["In the search this charge was never the lowest, at any Fermi level in the gap, so it would be seen only out of equilibrium, as after light or irradiation."], "structure_in_HSE06": {"in_words": "One Ge lies 0.35 Å from a 6-fold site of Y, with 4 O at 1.77 to 1.81 Å. One Ge lies 0.31 Å from a 6-fold site of Y, with 3 O at 1.82 to 1.89 Å. Those two atoms are 3.89 Å apart.", "atoms_as_element_x_y_z_spin": ["Ge 1.43 0.13 -1.31 0.00", "Ge -1.43 -0.13 1.31 0.50", "O 0.75 1.36 -0.23 0.03", "O 2.60 1.00 -2.37 0.00", "O 0.54 -1.01 -2.40 0.00", "O 2.51 -0.87 -0.25 0.00", "O -0.54 -1.39 0.33 0.09", "O -2.62 -1.16 2.29 0.06", "O -2.44 0.88 0.08 0.11", "O 0.23 -1.09 3.05 0.07", "O -2.40 1.69 2.89 0.08", "O -0.32 1.78 -2.77 0.00"]}, "spin_on_all_atoms_by_element": {"HSE06": {"Ge": 0.5, "O": 0.47, "Y": 0.03}, "DD-PBE0": {"Ge": 0.5, "O": 0.47, "Y": 0.03}, "r²SCAN": {"Ge": 0.48, "O": 0.48, "Y": 0.04}, "PBEsol": {"Ge": 0.44, "O": 0.51, "Y": 0.06}}, "isotopes": {"⁷³Ge": {"I": "9/2", "γ/2π_MHz/T": -1.49, "Q_barn": -0.19, "natural_abundance_percent": 7.73, "tests_on_radicals": {"with s-like spin": {"all_electron_a_in_HSE06_MHz": -209, "VASP's_error_percent": {"HSE06": -3, "r²SCAN": -4, "PBEsol": 0}}, "with pure p spin": {"all_electron_a_in_HSE06_MHz": -60.2, "VASP's_error_percent": {"HSE06": -12, "r²SCAN": -18, "PBEsol": 1}}, "VASP's_error_in_b_in_HSE06_percent": -1}}, "¹⁷O": {"I": "5/2", "γ/2π_MHz/T": -5.774, "Q_barn": -0.0256, "natural_abundance_percent": 0.038, "tests_on_radicals": {"with s-like spin": {"all_electron_a_in_HSE06_MHz": -275, "VASP's_error_percent": {"HSE06": 3, "r²SCAN": 15, "PBEsol": 6}}, "with pure p spin": {"all_electron_a_in_HSE06_MHz": -58.8, "VASP's_error_percent": {"HSE06": 5, "r²SCAN": 69, "PBEsol": 19}}, "VASP's_error_in_b_in_HSE06_percent": 2}}, "⁸⁹Y": {"I": "1/2", "γ/2π_MHz/T": -2.095, "natural_abundance_percent": 100.0, "tests_on_radicals": {"with pure d spin": "none", "with s-like spin": {"all_electron_a_in_HSE06_MHz": -782, "VASP's_error_percent": {"HSE06": 3, "r²SCAN": 4, "PBEsol": 3}}, "VASP's_error_in_b_in_HSE06_percent": 8}}}, "about_the_shells": "No symmetry was imposed on the runs. The approximate point group has those of the crystal's operations that keep the nearby atoms within 0.07 Å (0.2 Å in a flexible network, if its bonds match), and the main spins and their couplings within 15%, in HSE06 or on a mesh if one was run. Spins and tensors are averaged over it, since the supercell and its k-point often have less symmetry than the defect. Where they split like nuclei by more than that, the group found is too low. A shell is the nuclei of one element that lie about as far from the defect's middle and whose principal values match within about 5% of the largest, by symmetry or by chance. Its values are their mean, and its place, neighbours and axis are those of one of them. Only the defect's own atoms, those with the most spin and the most strongly coupled are given, and none that lies nearly as close to the defect's image in the next cell. The values are for one frozen structure, whose spin can be gathered on fewer atoms than ESR finds. A real centre that hops or tunnels between like distortions shows their average, and one on another of the host's sites may differ.", "approximate_point_group": "C1", "shells": [{"nucleus": "⁷³Ge", "count": 1, "role": "the defect's own and the one with the most spin in HSE06", "place_Å": "-1.43 -0.13 1.31", "neighbours": "3 O at 1.82 to 1.89 Å", "spin_on_each_atom": {"HSE06": 0.498, "DD-PBE0": 0.499, "r²SCAN": 0.483, "PBEsol": 0.437}, "spin_in_its_sphere_in_HSE06": {"s": 0.224, "p": 0.141, "d": 0.005}, "isotropic_a_MHz": {"HSE06": -797, "DD-PBE0": -803, "r²SCAN": -773, "PBEsol": -731}, "axial_b_MHz": {"HSE06": -16.9, "DD-PBE0": -17.1, "r²SCAN": -16.3, "PBEsol": -13.6}, "principal_values_in_HSE06_MHz": [-830, -780, -779], "axis_of_b_in_HSE06": "0.59 0.65 0.48", "quadrupole_coupling_eQVzz/h_MHz": {"HSE06": 18.6, "DD-PBE0": 18.8, "r²SCAN": 18.3, "PBEsol": 14.5}, "η_in_HSE06": 0.95}, {"nucleus": "⁷³Ge", "count": 1, "role": "the defect's own", "place_Å": "1.43 0.13 -1.31", "from_the_nearest_atom_with_the_most_spin_Å": 3.89, "neighbours": "4 O at 1.77 to 1.81 Å", "spin_on_each_atom": {"HSE06": 0.001, "DD-PBE0": 0.001, "r²SCAN": 0.001, "PBEsol": 0.001}, "isotropic_a_MHz": {"HSE06": -0.9, "DD-PBE0": -0.85, "r²SCAN": -1.13, "PBEsol": -1.79}, "axial_b_MHz": {"HSE06": -0.07, "DD-PBE0": -0.07, "r²SCAN": -0.08, "PBEsol": -0.08}, "principal_values_in_HSE06_MHz": [-1.04, -0.87, -0.8], "axis_of_b_in_HSE06": "-0.18 0.95 0.24", "quadrupole_coupling_eQVzz/h_MHz": {"HSE06": 29.0, "DD-PBE0": 29.3, "r²SCAN": 26.8, "PBEsol": 25.6}, "η_in_HSE06": 0.09}, {"nucleus": "¹⁷O", "count": 1, "place_Å": "-2.44 0.88 0.08", "from_the_nearest_atom_with_the_most_spin_Å": 1.89, "neighbours": "1 Ge at 1.89 Å and 3 Y at 2.37 to 2.47 Å", "spin_on_each_atom": {"HSE06": 0.105, "DD-PBE0": 0.106, "r²SCAN": 0.104, "PBEsol": 0.105}, "spin_in_its_sphere_in_HSE06": {"s": 0.008, "p": 0.082}, "isotropic_a_MHz": {"HSE06": -63.6, "DD-PBE0": -64.3, "r²SCAN": -65.5, "PBEsol": -59.1}, "core's_part_of_a_in_HSE06_MHz": 13.0, "axial_b_MHz": {"HSE06": -16.7, "DD-PBE0": -16.8, "r²SCAN": -16.6, "PBEsol": -15.5}, "principal_values_in_HSE06_MHz": [-97.0, -46.9, -46.9], "axis_of_b_in_HSE06": "0.71 -0.18 0.68", "quadrupole_coupling_eQVzz/h_MHz": {"HSE06": -5.04, "DD-PBE0": -5.04, "r²SCAN": -4.94, "PBEsol": -4.73}, "η_in_HSE06": 0.32}, {"nucleus": "¹⁷O", "count": 1, "place_Å": "-0.54 -1.39 0.33", "from_the_nearest_atom_with_the_most_spin_Å": 1.82, "neighbours": "1 Ge at 1.82 Å and 2 Y at 2.26 to 2.32 Å", "spin_on_each_atom": {"HSE06": 0.092, "DD-PBE0": 0.092, "r²SCAN": 0.092, "PBEsol": 0.094}, "spin_in_its_sphere_in_HSE06": {"s": 0.006, "p": 0.073}, "isotropic_a_MHz": {"HSE06": -47.6, "DD-PBE0": -48.1, "r²SCAN": -49.4, "PBEsol": -43.8}, "core's_part_of_a_in_HSE06_MHz": 11.8, "axial_b_MHz": {"HSE06": -15.2, "DD-PBE0": -15.3, "r²SCAN": -15.2, "PBEsol": -14.3}, "principal_values_in_HSE06_MHz": [-78.0, -32.4, -32.3], "axis_of_b_in_HSE06": "-0.09 0.83 0.55", "quadrupole_coupling_eQVzz/h_MHz": {"HSE06": -5.42, "DD-PBE0": -5.43, "r²SCAN": -5.28, "PBEsol": -5.06}, "η_in_HSE06": 0.33}, {"nucleus": "¹⁷O", "count": 1, "place_Å": "-2.40 1.69 2.89", "from_the_nearest_atom_with_the_most_spin_Å": 2.6, "neighbours": "3 Y at 2.17 to 2.23 Å", "spin_on_each_atom": {"HSE06": 0.079, "DD-PBE0": 0.079, "r²SCAN": 0.081, "PBEsol": 0.083}, "spin_in_its_sphere_in_HSE06": {"s": 0.005, "p": 0.052}, "isotropic_a_MHz": {"HSE06": -43.2, "DD-PBE0": -43.7, "r²SCAN": -47.2, "PBEsol": -37.1}, "core's_part_of_a_in_HSE06_MHz": 8.14, "axial_b_MHz": {"HSE06": -10.4, "DD-PBE0": -10.5, "r²SCAN": -10.9, "PBEsol": -10.2}, "principal_values_in_HSE06_MHz": [-64.0, -32.8, -32.8], "axis_of_b_in_HSE06": "0.67 -0.54 -0.51", "quadrupole_coupling_eQVzz/h_MHz": {"HSE06": -1.97, "DD-PBE0": -1.98, "r²SCAN": -2.13, "PBEsol": -2.12}, "η_in_HSE06": 0.12}, {"nucleus": "¹⁷O", "count": 1, "place_Å": "0.23 -1.09 3.05", "from_the_nearest_atom_with_the_most_spin_Å": 2.59, "neighbours": "3 Y at 2.17 to 2.23 Å", "spin_on_each_atom": {"HSE06": 0.072, "DD-PBE0": 0.072, "r²SCAN": 0.074, "PBEsol": 0.075}, "spin_in_its_sphere_in_HSE06": {"s": 0.005, "p": 0.047}, "isotropic_a_MHz": {"HSE06": -39.8, "DD-PBE0": -40.2, "r²SCAN": -43.6, "PBEsol": -34.2}, "core's_part_of_a_in_HSE06_MHz": 7.36, "axial_b_MHz": {"HSE06": -9.44, "DD-PBE0": -9.49, "r²SCAN": -9.88, "PBEsol": -9.2}, "principal_values_in_HSE06_MHz": [-58.7, -30.4, -30.3], "axis_of_b_in_HSE06": "-0.49 0.68 -0.54", "quadrupole_coupling_eQVzz/h_MHz": {"HSE06": -1.82, "DD-PBE0": -1.84, "r²SCAN": -2.0, "PBEsol": -1.99}, "η_in_HSE06": 0.08}, {"nucleus": "¹⁷O", "count": 1, "place_Å": "-2.62 -1.16 2.29", "from_the_nearest_atom_with_the_most_spin_Å": 1.85, "neighbours": "1 Ge at 1.85 Å and 3 Y at 2.36 to 2.47 Å", "spin_on_each_atom": {"HSE06": 0.06, "DD-PBE0": 0.06, "r²SCAN": 0.059, "PBEsol": 0.063}, "spin_in_its_sphere_in_HSE06": {"s": 0.004, "p": 0.046}, "isotropic_a_MHz": {"HSE06": -32.3, "DD-PBE0": -32.6, "r²SCAN": -32.9, "PBEsol": -32.1}, "core's_part_of_a_in_HSE06_MHz": 7.48, "axial_b_MHz": {"HSE06": -9.93, "DD-PBE0": -10.0, "r²SCAN": -9.77, "PBEsol": -9.37}, "principal_values_in_HSE06_MHz": [-52.2, -22.5, -22.3], "axis_of_b_in_HSE06": "0.70 0.69 -0.21", "quadrupole_coupling_eQVzz/h_MHz": {"HSE06": -4.97, "DD-PBE0": -4.98, "r²SCAN": -4.87, "PBEsol": -4.62}, "η_in_HSE06": 0.15}, {"nucleus": "⁸⁹Y", "count": 1, "place_Å": "-1.23 -2.50 -1.51", "from_the_nearest_atom_with_the_most_spin_Å": 3.69, "neighbours": "6 O at 2.22 to 2.48 Å", "spin_on_each_atom": {"HSE06": 0.007, "DD-PBE0": 0.007, "r²SCAN": 0.007, "PBEsol": 0.009}, "spin_in_its_sphere_in_HSE06": {"s": 0.001, "p": 0.004, "d": 0.006, "f": 0.001}, "isotropic_a_MHz": {"HSE06": -7.22, "DD-PBE0": -7.17, "r²SCAN": -8.0, "PBEsol": -9.01}, "axial_b_MHz": {"HSE06": -0.72, "DD-PBE0": -0.72, "r²SCAN": -0.79, "PBEsol": -0.82}, "principal_values_in_HSE06_MHz": [-8.67, -6.52, -6.47], "axis_of_b_in_HSE06": "0.54 0.24 0.80"}], "agreement_between_methods": {"about": "Each is against HSE06. The overlap is 1 − Σ|s − s′|/Σ(|s| + |s′|) over all atoms, and is 1 where their spins are the same. The counts and the mean are over the shells above that have a principal value of 5 MHz or more in HSE06, and the mean is of the changes' sizes, in the principal value whose axis lies nearest to that of HSE06's largest. DD-PBE0 has nearly HSE06's share of exact exchange in this host, so their agreement is little test.", "DD-PBE0": {"overlap_of_the_atoms'_spins": 1.0, "shells_with_the_same_sign_of_a": "7 of 7", "same_strongest_shell": true, "mean_change_in_the_largest_principal_value_percent": 1}, "r²SCAN": {"overlap_of_the_atoms'_spins": 0.98, "shells_with_the_same_sign_of_a": "7 of 7", "same_strongest_shell": true, "mean_change_in_the_largest_principal_value_percent": 5}, "PBEsol": {"overlap_of_the_atoms'_spins": 0.94, "shells_with_the_same_sign_of_a": "7 of 7", "same_strongest_shell": true, "mean_change_in_the_largest_principal_value_percent": 10}}, "host_crystal": {"space_group": "Ia-3", "primitive_cell_Å": ["5.3045 5.3045 5.3045", "5.3045 -5.3045 -5.3045", "-5.3045 5.3045 -5.3045"], "supercell_matrix": [[-1, 1, 0], [0, -1, 1], [1, 2, 1]], "nearest_image_Å": 15}, "run_times": ["a rough start in PBEsol or PBEsol+U, an HSE06 relaxation, and the couplings in HSE06 and then in the three other methods, in VASP (160 atoms): 6,209 s on 32 vCPUs (AMD EPYC)."]}